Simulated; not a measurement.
{"formula": "Tl3ZrF7", "space_group": "R3m", "property": "Bader charges", "method": {"name": "r²SCAN, with Bader's analysis of the density", "program": "our DFT code", "known_error": "In our tests on over 100 crystals, our DFT code's and VASP's mean charges of an element differed by 0.01 e in the median, and by about 0.3 e at most, in perchlorates, where our DFT code's match a calculation with all the electrons."}, "notes": ["A Bader charge is not an oxidation state: in a salt it's usually smaller, and in an alloy it also counts how the atoms share the space.", "Our own script averages the atoms' charges, and gives any maximum of the density on a bond between two like atoms of a non-metal or metalloid to those atoms.", "The values leave out spin–orbit coupling.", "The remaining notes are on the crystal's structure and ground state.", "The gap of a halide in r²SCAN is typically 25 to 35% too narrow, by our tests.", "With spin–orbit coupling a gap in r²SCAN is usually too narrow, so it needn't be nearer the real one than the gap without."], "structure": {"cell": {"a": 8.098, "c": 10.98}, "sites": [["Tl", "9b", 0.1566, 0.8434, 0], ["Zr", "3a", 0, 0, 0.6276], ["F", "3a", 0, 0, 0.4326], ["F", "9b", 0.1135, 0.8865, 0.7455], ["F", "9b", 0.1901, 0.8099, 0.2421]], "relaxed_in": "r²SCAN", "starting_structure": "a calculated one from the Alexandria database"}, "values": {"mean_charges_e": {"Tl": 0.88, "Zr": 2.87, "F": -0.79}, "mean_basin_volumes_Å3": {"Tl": 29.6, "Zr": 9.8, "F": 15.2}}, "ground_state": {"method": "r²SCAN", "program": "our DFT code", "energy_above_hull_meV_per_atom": 5, "magnetic_order": "none"}, "run_times": {"this_property": ["Our DFT code, r²SCAN single point with Bader charges (11 atoms, 200 k-points): 45 s on 4 vCPUs (Intel Xeon)."]}}